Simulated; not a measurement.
{"material": "amorphous SiO₂/largely crystalline HfO₂ with an oxide layer of Y, at 3.6×10¹⁴ cations/cm²", "family": "thinner and thicker dipole layers between amorphous silica and largely crystalline hafnia", "design": {"dopant": "Y", "codopant": null, "share": 50, "cations": 4}, "added_cations_1e14_per_cm2": {"Y": 3.63}, "method": "Learned potentials made this structure. NEP89 quenched the two films, and PET-MAD relaxed them, and then, with every mass set to 25 u, melted the middle of the stack at 5000 K, held it at 3200 K for 4.5 ps, cooled it to 1400 K in 9 ps and then to 100 K, and relaxed it. r²SCAN at 500 eV (PAW, Γ point, dipole correction) then relaxed it for up to 12 steps, towards 0.12 eV/Å. Atoms tagged 0 stayed where the potentials put them, and those tagged 2 moved as one body. The undoped stacks' and crystalline oxides' values were calculated beforehand in the DFT code, with the same PAW files. A threshold shift is the vacuum step of a blank, which is the same stack with a layer of HfO₂, less this stack's. The blank's layer has as many cations as this one. What HSE06 adds to the blank is taken from a blank with eight. No cell was tested for whether bonds still join the silica to the hafnia.", "check_against_measurements": "At this dose the method failed its check. With La, Al and Y, mean shifts from the blank were 0.165 V off, where predicting no shift gives 0.166, though the three came out in the measured order. From the stack with no layer, which wasn't the check's zero, they were 0.05 V off. The measured values were interpolated or scaled from other doses, and the other elements and quantities are unchecked at this one. Measured with Y alone, in other stacks: −0.14 V for 0.1 nm of its oxide, and −0.22 V for 0.7 nm (Zheng et al., IEEE Transactions on Electron Devices, 2022).", "limits": "There is no silicon channel, gate metal or fixed charge, and the layer was put at the interface by hand. The potentials have no explicit long-range electrostatics. PET-MAD's energies favour large dipoles more than r²SCAN's do, so it probably exaggerates differences between layers. The slab's free faces can set its gap. The melt's height is fixed by an assumed volume for each oxide, which the added thickness mostly repeats.", "note": "This is one small glass. Its step scatters from glass to glass by 0.6 to 1.2 V, depending on the layer, so only the mean of many is a prediction. A state's shares are as the DFT code divides it among the atoms, and another division would give other shares.", "zero_of_the_shifts": "The blank only adds HfO₂ to HfO₂, which should shift nothing, yet its vacuum step lies 0.21 ± 0.05 V from that of the stack with no layer, for an unknown cause. So the zero of these shifts is unsure by about that much, and those from the blank were mostly more negative than the measured ones. This layer's mean shift is negative from the blank and positive from the stack with no layer, so the calculation doesn't show which way it moves a threshold.", "threshold_shift_of_all_cells_V": {"mean": -0.165, "standard_error": 0.071, "cells": 128, "mean_from_the_stack_with_no_layer": 0.048}, "r2SCAN": {"vacuum_step_hafnia_less_silica_eV": -1.243, "slab_gap_eV": 4.065, "highest_filled_state_shares": {"Si": 0.0, "O": 0.96, "Hf": 0.04, "Y": 0.0}, "lowest_empty_state_shares": {"Si": 0.01, "O": 0.38, "Hf": 0.6, "Y": 0.02}, "threshold_shift_V": -0.973, "largest_force_left_eV_per_angstrom": 0.042, "dopants": {"Y": {"effective_coordination_number": 4.51, "oxygen_bond_angstrom": 2.207, "share_of_its_oxygens_on_Si": 0.71, "share_of_its_oxygens_on_Hf": 0.59}}, "Si_O_Si_bridges": 40, "oxygens_on_one_Si": 16, "O_O_bonds": 0}, "structure_from_the_learned_potentials": {"cell_angstrom": [10.5, 10.5, 28.0], "elements": "Si O Si Si Si O O Si O O Si O O O O O Si O Si O O O O Si O Si Si O O O O Si O O O Si Si Si O O O Si Si Si Si O Si O O O O O O Si O O Si O O O O O O O O O Si O O Si O O Hf Hf O O O O Hf O Hf O O O O O O O Hf O O O O Hf Hf O O O Hf Hf O O Hf Hf O O O Hf O O O O O O O Hf Hf O Hf O O O O O O O O Hf O Hf O Hf Hf O O Hf O Hf O Hf O Hf Hf O O O O O Y Y Y O O Y", "tags": "0001010000011000011101010110001101000011101101101010110000110100111010112122212111221112112122221221222122112211222122111122111212112112212211111111111111", "positions_angstrom": [[4.517, 4.554, 6.245], [3.075, 4.313, 6.938], [4.161, 9.939, 6.262], [9.927, 1.753, 11.421], [8.043, 7.101, 6.328], [4.5, 0.551, 10.235], [4.951, 3.144, 5.589], [3.866, 0.668, 8.743], [1.1, 3.578, 8.605], [8.564, 9.489, 8.694], [5.426, 1.963, 6.606], [10.087, 0.396, 10.494], [3.073, 1.995, 11.68], [9.339, 2.092, 8.333], [1.422, 2.11, 6.498], [8.844, 5.83, 5.731], [1.598, 0.598, 7.079], [1.37, 8.747, 12.292], [4.441, 1.149, 11.753], [8.584, 1.574, 12.235], [9.036, 8.365, 6.39], [6.8, 9.196, 13.099], [6.899, 2.22, 7.171], [8.517, 5.081, 15.324], [2.257, 0.732, 8.557], [8.02, 8.174, 12.531], [9.534, 9.434, 10.055], [7.51, 6.721, 7.826], [4.508, 1.939, 7.96], [8.569, 0.456, 6.437], [1.262, 6.282, 11.508], [1.442, 7.852, 10.96], [5.689, 4.797, 7.352], [3.908, 5.877, 11.882], [2.621, 10.382, 6.043], [6.006, 6.187, 8.124], [9.541, 4.578, 6.447], [8.461, 1.982, 6.952], [8.563, 8.75, 11.156], [5.363, 6.214, 9.656], [0.314, 8.394, 9.906], [9.264, 9.726, 7.226], [4.313, 6.977, 10.653], [2.349, 5.694, 12.572], [1.624, 3.633, 7.052], [0.237, 2.657, 15.235], [2.116, 2.497, 12.895], [5.227, 0.574, 5.791], [7.564, 4.274, 14.272], [0.638, 4.596, 6.188], [0.657, 1.939, 12.467], [5.017, 7.252, 7.404], [2.914, 7.665, 10.18], [5.193, 8.87, 12.811], [9.304, 4.631, 8.081], [4.519, 5.859, 5.254], [5.155, 7.275, 5.777], [0.322, 10.137, 7.271], [7.472, 6.697, 12.56], [4.357, 10.27, 12.806], [6.736, 7.377, 5.393], [2.279, 6.66, 13.9], [4.384, 8.617, 5.356], [4.37, 9.854, 7.902], [10.035, 5.573, 14.936], [9.875, 3.171, 10.545], [10.41, 1.147, 15.659], [8.979, 3.137, 5.93], [4.843, 7.717, 13.913], [10.008, 3.449, 8.966], [5.169, 8.156, 11.367], [3.453, 5.354, 18.707], [3.641, 2.922, 21.226], [1.845, 6.619, 18.455], [8.884, 1.511, 20.74], [3.643, 1.549, 22.7], [1.894, 4.04, 20.923], [4.671, 2.364, 16.566], [0.142, 2.925, 21.221], [7.354, 2.875, 19.09], [5.49, 2.171, 18.5], [2.061, 3.145, 17.074], [5.39, 1.511, 20.74], [3.639, 6.809, 22.671], [3.616, 2.582, 19.116], [7.646, 5.737, 18.517], [5.523, 0.299, 17.999], [1.896, 9.296, 20.912], [3.55, 7.126, 15.526], [4.922, 6.877, 17.058], [7.142, 4.37, 22.744], [0.472, 8.17, 18.934], [3.638, 4.367, 22.746], [0.145, 8.179, 21.192], [5.39, 5.518, 22.31], [8.89, 4.036, 20.929], [2.772, 1.941, 14.238], [3.647, 9.605, 22.73], [8.894, 0.255, 22.318], [7.96, 7.497, 17.417], [5.389, 4.037, 20.934], [0.144, 4.37, 22.738], [7.144, 8.176, 21.196], [3.839, 4.203, 16.841], [0.141, 6.809, 22.664], [5.387, 6.764, 20.718], [0.034, 0.977, 17.303], [5.428, 6.011, 18.796], [5.399, 9.294, 20.915], [1.894, 6.769, 20.714], [7.63, 6.363, 15.766], [4.457, 5.197, 15.12], [7.139, 1.551, 22.701], [0.146, 9.607, 22.73], [0.144, 1.55, 22.691], [7.757, 9.696, 15.115], [3.646, 8.177, 21.193], [7.139, 6.81, 22.672], [8.879, 4.15, 18.668], [0.78, 10.279, 15.247], [6.704, 8.769, 16.488], [0.196, 5.397, 18.065], [8.886, 6.766, 20.714], [7.148, 9.606, 22.735], [2.278, 5.6, 16.44], [3.614, 8.012, 19.034], [3.979, 9.112, 16.041], [1.893, 5.518, 22.302], [1.714, 7.922, 16.506], [7.139, 2.923, 21.227], [0.05, 2.955, 19.121], [4.967, 8.957, 17.818], [8.891, 5.517, 22.304], [8.866, 0.867, 15.165], [6.609, 8.012, 18.886], [5.397, 0.255, 22.319], [1.897, 1.513, 20.738], [0.594, 4.377, 16.267], [8.894, 9.294, 20.912], [1.897, 0.255, 22.316], [2.31, 0.037, 18.012], [1.729, 1.842, 18.575], [0.73, 9.461, 17.394], [5.56, 4.236, 17.9], [9.01, 8.551, 13.787], [2.105, 4.154, 12.925], [5.614, 2.033, 12.381], [8.908, 4.08, 16.617], [5.889, 5.674, 13.569], [4.131, 0.706, 15.301], [7.309, 2.117, 13.725], [6.298, 0.522, 14.874], [9.308, 8.785, 16.611], [0.635, 8.267, 14.239]]}, "structure_after_r2SCAN": {"cell_angstrom": [10.5, 10.5, 28.0], "elements": "Si O Si Si Si O O Si O O Si O O O O O Si O Si O O O O Si O Si Si O O O O Si O O O Si Si Si O O O Si Si Si Si O Si O O O O O O Si O O Si O O O O O O O O O Si O O Si O O Hf Hf O O O O Hf O Hf O O O O O O O Hf O O O O Hf Hf O O O Hf Hf O O Hf Hf O O O Hf O O O O O O O Hf Hf O Hf O O O O O O O O Hf O Hf O Hf Hf O O Hf O Hf O Hf O Hf Hf O O O O O Y Y Y O O Y", "tags": "0001010000011000011101010110001101000011101101101010110000110100111010112122212111221112112122221221222122112211222122111122111212112112212211111111111111", "positions_angstrom": [[4.517, 4.554, 6.245], [3.075, 4.313, 6.938], [4.161, 9.939, 6.262], [9.813, 1.748, 11.381], [8.043, 7.101, 6.328], [4.491, 0.59, 10.228], [4.951, 3.144, 5.589], [3.866, 0.668, 8.743], [1.1, 3.578, 8.605], [8.564, 9.489, 8.694], [5.426, 1.963, 6.606], [10.041, 0.384, 10.489], [2.912, 2.003, 11.573], [9.339, 2.092, 8.333], [1.422, 2.11, 6.498], [8.844, 5.83, 5.731], [1.598, 0.598, 7.079], [1.354, 8.766, 12.095], [4.31, 1.218, 11.719], [8.417, 1.6, 12.106], [9.036, 8.365, 6.39], [6.656, 9.244, 12.96], [6.899, 2.22, 7.171], [8.308, 5.158, 15.138], [2.257, 0.732, 8.557], [7.863, 8.179, 12.451], [9.502, 9.428, 10.039], [7.51, 6.721, 7.826], [4.508, 1.939, 7.96], [8.569, 0.456, 6.437], [1.145, 6.292, 11.31], [1.392, 7.849, 10.777], [5.689, 4.797, 7.352], [3.767, 5.905, 11.752], [2.621, 10.382, 6.043], [6.006, 6.187, 8.124], [9.541, 4.578, 6.447], [8.461, 1.982, 6.952], [8.54, 8.718, 11.123], [5.346, 6.213, 9.641], [0.25, 8.395, 9.76], [9.264, 9.726, 7.226], [4.22, 6.997, 10.534], [2.191, 5.708, 12.41], [1.624, 3.633, 7.052], [0.031, 2.732, 15.038], [1.968, 2.52, 12.797], [5.227, 0.574, 5.791], [7.331, 4.349, 14.115], [0.638, 4.596, 6.188], [0.514, 1.902, 12.454], [5.017, 7.252, 7.404], [2.837, 7.635, 9.974], [5.049, 8.916, 12.691], [9.304, 4.631, 8.081], [4.519, 5.859, 5.254], [5.155, 7.275, 5.777], [0.322, 10.137, 7.271], [7.245, 6.731, 12.442], [4.232, 10.33, 12.739], [6.736, 7.377, 5.393], [2.082, 6.677, 13.72], [4.384, 8.617, 5.356], [4.37, 9.854, 7.902], [9.825, 5.589, 14.703], [9.844, 3.181, 10.534], [10.219, 1.221, 15.457], [8.979, 3.137, 5.93], [4.669, 7.755, 13.761], [10.008, 3.449, 8.966], [5.001, 8.231, 11.235], [3.194, 5.418, 18.519], [3.356, 2.996, 21.003], [1.589, 6.68, 18.26], [8.599, 1.585, 20.517], [3.358, 1.624, 22.477], [1.608, 4.114, 20.7], [4.459, 2.462, 16.367], [-0.143, 3.0, 20.998], [7.085, 2.934, 18.872], [5.228, 2.235, 18.288], [1.821, 3.211, 16.871], [5.104, 1.586, 20.517], [3.354, 6.884, 22.448], [3.351, 2.658, 18.894], [7.366, 5.786, 18.329], [5.252, 0.374, 17.718], [1.611, 9.371, 20.689], [3.345, 7.183, 15.34], [4.686, 6.929, 16.875], [6.856, 4.444, 22.521], [0.217, 8.244, 18.714], [3.353, 4.442, 22.523], [-0.141, 8.254, 20.969], [5.104, 5.592, 22.086], [8.605, 4.111, 20.706], [2.636, 2.008, 14.142], [3.362, 9.68, 22.507], [8.609, 0.33, 22.094], [7.758, 7.577, 17.299], [5.104, 4.112, 20.711], [-0.142, 4.444, 22.516], [6.859, 8.251, 20.973], [3.588, 4.269, 16.654], [-0.145, 6.884, 22.441], [5.102, 6.839, 20.495], [-0.168, 1.049, 17.102], [5.174, 6.059, 18.601], [5.113, 9.369, 20.692], [1.608, 6.844, 20.49], [7.492, 6.457, 15.634], [4.228, 5.252, 14.937], [6.853, 1.626, 22.478], [-0.14, 9.682, 22.507], [-0.142, 1.625, 22.468], [7.591, 9.728, 15.009], [3.36, 8.252, 20.97], [6.853, 6.884, 22.449], [8.604, 4.204, 18.462], [0.577, 10.353, 15.044], [6.478, 8.787, 16.328], [-0.077, 5.492, 17.868], [8.6, 6.84, 20.491], [6.863, 9.681, 22.512], [2.035, 5.68, 16.264], [3.342, 8.079, 18.815], [3.758, 9.156, 15.855], [1.608, 5.592, 22.079], [1.47, 8.006, 16.247], [6.854, 2.998, 21.004], [-0.215, 3.032, 18.894], [4.736, 9.012, 17.633], [8.606, 5.592, 22.082], [8.678, 0.927, 14.992], [6.366, 8.085, 18.725], [5.111, 0.33, 22.096], [1.612, 1.588, 20.515], [0.362, 4.449, 16.085], [8.608, 9.369, 20.69], [1.612, 0.33, 22.093], [2.095, 0.107, 17.83], [1.474, 1.91, 18.364], [0.529, 9.532, 17.181], [5.303, 4.293, 17.717], [8.841, 8.534, 13.718], [1.939, 4.173, 12.758], [5.421, 2.16, 12.37], [8.675, 4.133, 16.417], [5.648, 5.646, 13.366], [4.003, 0.748, 15.18], [7.179, 2.167, 13.639], [6.15, 0.568, 14.763], [9.049, 8.932, 16.503], [0.502, 8.356, 14.013]]}, "run_times": ["melt and quench of 2 cells with the learned potential PET-MAD, 64 runs (154 atoms): 2,004 to 4,438 s each on 4 vCPUs (AMD EPYC, Intel Xeon).", "r²SCAN relaxation, 128 runs (154 atoms): 98 to 738 s each on 16 vCPUs (AMD EPYC, Intel Xeon).", "HSE06 single point, 4 runs (154 atoms): 364 to 607 s each on 16 vCPUs (AMD EPYC)."]}